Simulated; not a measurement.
{"formula": "SrSn3Se4", "space_group": "Cmmm", "property": "surface energy and work function", "of": {"face": "(2 0 1)", "termination": "SrSn3Se4, with SrSn3Se4 at 3.04 Å beneath it as cut"}, "method": {"name": "r²SCAN+rVV10 on a slab", "program": "dft", "known_error": "In our r²SCAN tests, work functions were 0.2 eV too low on average and up to 0.7 (37 faces of 16 crystals), and five elements' mean surface energies within 21% of measurement; compounds' are untested."}, "notes": ["The surface stress is rough: in our test on one face of a metal, it went from 0.8 to 1.9 N/m with the mesh and the thickness.", "The cut breaks 8.1 Sn–Se (3.01 to 3.04 Å) and 2.7 Sr–Se (3.06 Å) bonds per nm², for the two new faces together.", "The slab is bare and stoichiometric. A learned potential (PET-OMat) chose its cut and starting positions, from which r²SCAN+rVV10 relaxed it, with its middle held. A reconstruction may have been missed, and no other thickness was tried.", "The values leave out spin–orbit coupling.", "The remaining notes are on the crystal's structure and ground state.", "The ground state's two gaps alone don't show whether spin–orbit coupling has inverted the bands."], "caution": "Some of these results are doubtful; see the notes after them.", "structure": {"cell": {"a": 8.596, "b": 12.148, "c": 4.289}, "sites": [["Sr", "2a", 0, 0, 0], ["Sn", "2b", 0.5, 0, 0], ["Sn", "4f", 0.25, 0.25, 0.5], ["Se", "4h", 0.2542, 0, 0.5], ["Se", "4i", 0, 0.2523, 0]], "relaxed_in": "r²SCAN+rVV10", "starting_structure": "a calculated one from the Alexandria database", "slab": {"atoms": 32, "thickness_A": 12.1, "surface_cell": {"a": 8.59, "b": 8.59, "gamma": 90.0}}}, "values": {"surface_energy_J_per_m2": 0.34, "work_function_eV": null, "tensile_surface_stress_averaged_over_directions_N_per_m": 0.1, "outer_atoms_move_out_from_slab_middle_A": {"Se": {"least": -0.25, "greatest": -0.08}, "Sn": {"least": -0.25, "greatest": -0.15}, "Sr": -0.05}}, "ground_state": {"method": "r²SCAN+rVV10", "program": "dft", "energy_above_hull_meV_per_atom": 63, "magnetic_order": "none"}, "notes_on_the_results": {"notes": ["The crystal has next to no gap, but the slab has one of 0.92 eV, and its Fermi level is taken at the middle of that. So its levels are unreliable, and aren't given as values.", "The atoms of so soft a crystal can stay where the learned potential left them, with forces under the limit, so the outer atoms' moves are unsure.", "The remaining notes are on the crystal's structure and ground state.", "Another structure of this formula, one from OQMD in space group Pm, lies 32 meV per atom below the crystal.", "The ground state's bands, in r²SCAN+rVV10, touch or overlap only slightly, and that functional can close a real gap."]}, "run_times": {"this_property": ["The learned potential PET-OMat, first guess at the structure, which DFT may not use (8 atoms): 13 s on 4 vCPUs (AMD EPYC).", "The learned potential PET-OMat, screening and relaxations of candidate slabs, 3 runs (at most 112 atoms): from 21 s (1 face) to 2.0 min (13 faces) on 16 vCPUs (Intel Xeon), summing to 2.8 min.", "r²SCAN+rVV10 relaxation in a fixed cell, 4 runs (cell with vacuum): from 25 s (24 atoms, 45 k-points, 5 steps) to 87 s (32 atoms, 25 k-points, 5 steps) on 16 vCPUs, summing to 3.3 min.", "r²SCAN+rVV10 single point, 7 runs: from 12 s (8 atoms, 1,078 k-points) to 90 s (24 atoms, 91 k-points, cell with vacuum) on 16 vCPUs, summing to 4.7 min.", "r²SCAN+rVV10 single point with band energies, 3 runs (cell with vacuum): from 49 s (32 atoms, 49 k-points, bands at 13 k-points) to 72 s (32 atoms, 56 k-points, bands at 16 k-points) on 16 vCPUs (AMD EPYC), summing to 3.0 min.", "Together these used 3.7 vCPU-hours.", "These runs were for 4 cuts of its faces together."]}}